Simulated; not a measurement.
{"formula": "RbNpPo2", "space_group": "R-3m", "property": "magnetic ground state among collinear orders", "method": {"name": "r²SCAN+rVV10", "program": "dft", "known_error": "On compounds of Ce, Yb and the actinides in our tests, it told rightly whether a magnet has a net moment or is an antiferromagnet in 29 of 41, and gave moments to 30 of 43 that have no magnetic order."}, "notes": ["The moments are spins alone, and a site's is that within a sphere whose radius is about 0.4 of its atom's shortest bond.", "Three compounds that might be among its lowest competing phases, Np₅Po₃ (structure by analogy, space group P6_3/mcm, with 16 atoms in its primitive cell), Np₃Po₄ (structure by analogy, space group I-43d, with 14 atoms in its primitive cell) and Np₂Po₃ (structure by analogy, space group I-42d, with 40 atoms in its primitive cell), went uncalculated, so the energy above the hull may be too low.", "Nearly all the compounds of Po from which the hull is built are copies of like elements' compounds, so a missing competing phase is likelier than usual.", "A partly filled 5f shell has several states in r²SCAN, and a calculation can end in one that is up to 0.1 eV per atom above the lowest, with another gap and another ranking of the magnetic orders.", "The moments on neptunium are the spins alone, without the orbital moment, which opposes the spin and is usually as large or larger. The real moments on neptunium, and their order, may be quite different, or they may vanish.", "The ground state leaves out spin–orbit coupling, which may narrow or close its gap.", "With moments on an open 5f shell, the gap in r²SCAN+rVV10 was typically one to two thirds of HSE06's in our tests, both without spin–orbit coupling, which may narrow them."], "caution": "Some of these results are doubtful; see the notes after them.", "structure": {"cell": {"a": 4.713, "c": 25.816}, "sites": [["Rb", "3a", 0, 0, 0], ["Np", "3b", 0, 0, 0.5], ["Po", "6c", 0, 0, 0.2364]], "relaxed_in": "r²SCAN+rVV10", "starting_structure": "a guess, made by putting other elements into another crystal's structure, with its cell estimated from like compounds, by learned potentials and a fit to DFT's volumes"}, "values": {"magnetic_order": "antiferromagnetic", "kind_of_order_is_decided_in_this_method": true, "net_moment_μB_per_formula_unit": 0.0, "site_moments_μB": {"Np": [3.9, -3.9]}, "list_of_orders_from_another_structure_or_filling": [{"order": "parallel spins", "energy_meV_per_magnetic_atom": 0}, {"order": "spins opposed in 1/3 of the Np–Np pairs at 4.69 Å and 1/6 at 9.01 Å", "energy_meV_per_magnetic_atom": 1.7}, {"order": "the ground state's order (spins opposed in 2/3 of the Np–Np pairs at 4.69 Å and 2/3 at 9.01 Å)", "energy_meV_per_magnetic_atom": 205}, {"order": "spins opposed in 2/3 of the Np–Np pairs at 4.69 Å and 1/3 at 9.01 Å", "energy_meV_per_magnetic_atom": 205}]}, "ground_state": {"method": "r²SCAN+rVV10", "program": "dft", "energy_above_hull_meV_per_atom": 0}, "notes_on_the_results": {"notes": ["By their coarse meshes of k-points, the list's energies can be several meV off.", "The runs in the list of orders had another structure, spin state or filling of the orbitals than the ground state, so their energies don't measure the coupling of its spins.", "Spins are opposed in 2/3 of the Np–Np pairs at 4.71 Å. The spins form alternating (012) layers, 3.9 Å apart.", "This is the lowest state found from five collinear starts. The list's distances and energies, per Np, are from rougher runs with fewer k-points, on the structure relaxed from parallel spins. With the two compared states relaxed and with the full k-points, this state lies 12.9 meV per Np below parallel spins. The list leaves out further states, from +439 up.", "In its magnetic order, a distortion strains the crystal by up to 0.3%, which is averaged out in the structure that is given.", "Its bands and formation energy have no values with spin–orbit coupling, since the further runs for that didn't find the crystal's gap again, even without the coupling.", "The sizes of their spin moments in μB with the coupling, and in brackets without it, are: Np 3.77 (3.90)."]}}